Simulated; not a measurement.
{"formula": "BiVO2(SeO3)2", "space_group": "P2_1/c", "property": "a calculation that gave no result", "of": "the gap and the moments in HISS, a hybrid with two range separations", "method": {"name": "a middle-range hybrid, starting from the crystal as relaxed in r²SCAN", "program": "dft", "in_general": "HISS has exact exchange only at middle range (Lucero et al., 2012). Spin–orbit coupling and zero-point motion are left out. Allowing for those, in our tests it usually beat HSE06 in main-group semiconductors above 1.5 eV (tetrahedral ones mostly within 0.3), copper and silver halides, and wide-gap ionic crystals, though there it stays too narrow. Narrower gaps were too wide, and transition-metal oxides' by up to 3 eV. The DFT code gives the levels and the moments, and our own scripts find the band edges among them."}, "notes": ["Its times may leave out other runs that it had begun."], "structure": {"cell": {"a": 6.836, "b": 7.13, "c": 27.323, "beta": 90.32}, "sites": [["Bi", "4e", 0.0726, 0.234, 0.2876], ["Bi", "4e", 0.3831, 0.7288, 0.3197], ["V", "4e", 0.3692, 0.0387, 0.5565], ["V", "4e", 0.394, 0.5216, 0.5583], ["Se", "4e", 0.0193, 0.2497, 0.4244], ["Se", "4e", 0.111, 0.2336, 0.1686], ["Se", "4e", 0.2096, 0.7488, 0.9565], ["Se", "4e", 0.4577, 0.7343, 0.1824], ["O", "4e", 0.0111, 0.5911, 0.8015], ["O", "4e", 0.0269, 0.564, 0.3033], ["O", "4e", 0.0424, 0.7373, 0.1352], ["O", "4e", 0.1065, 0.5617, 0.0522], ["O", "4e", 0.1122, 0.5586, 0.5561], ["O", "4e", 0.2006, 0.7443, 0.396], ["O", "4e", 0.3062, 0.2471, 0.0375], ["O", "4e", 0.3081, 0.2213, 0.2077], ["O", "4e", 0.3076, 0.7314, 0.2319], ["O", "4e", 0.3617, 0.5606, 0.4712], ["O", "4e", 0.3642, 0.558, 0.968], ["O", "4e", 0.3721, 0.0622, 0.3055], ["O", "4e", 0.373, 0.0947, 0.803], ["O", "4e", 0.4075, 0.0698, 0.6145], ["O", "4e", 0.4318, 0.0432, 0.1148], ["O", "4e", 0.4374, 0.7515, 0.5585]], "relaxed_in": "r²SCAN", "starting_structure": "a measured one from the Crystallography Open Database"}, "notes_on_the_results": {"notes": ["The run of HISS didn't finish."]}, "run_times": {"this_calculation": ["HISS single point with band energies, unfinished (96 atoms, 9 k-points, bands at 3 k-points): 10 h on 32 vCPUs (Intel Xeon)."]}}